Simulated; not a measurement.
{"formula": "Y4Rh7Bi6", "space_group": "Im-3m", "property": "relaxed structure and formation energy", "method": {"name": "r²SCAN", "program": "dft", "known_error": "On compounds other than oxides and halides in our tests, it missed measured formation enthalpies by 0.06 eV per atom and volumes by 1.6% on average. Its competing phases and elements may have used any of our builds. Put on one zero, their energies agreed within 0.13 meV per atom in nine of ten, but about one magnetic run in fifty ended in another state."}, "notes": ["A learned potential took the relaxation's first steps, and DFT finished it. No distortion of lower symmetry was looked for, except any that an order of spins or orbitals brings, so the crystal may be unstable against one.", "The values with spin–orbit coupling rest on a further run, with no atom moved. All the others leave it out. In our tests on four compounds of Pb, formation energies lay 0.12 eV per atom below measured enthalpies on average without the coupling, and 0.03 below with it.", "The hull is built from a list of measured and predicted phases of these elements, in the same method. Most of those were relaxed by a learned potential and then loosely by DFT, which in a few left the potential's cell as it was.", "In our tests the cohesive energies of 22 transition metals missed by 0.4 eV per atom on average, and a compound carries its elements' errors in proportion.", "Without spin–orbit coupling, which lowers free atoms of Tl, Pb, Bi and Po, the cohesive energy is too high.", "The states at the Fermi level are averaged over about 0.1 eV.", "A label such as Rh1 counts that element's sites, in the structure's order.", "The formation energy is relative to hcp Y (ferromagnetic in r²SCAN, unlike the real metal; the moments lower that metal by about 40 meV per Y atom), fcc Rh and rhombohedral Bi.", "Our list of phases has no other structure of this formula, so none was compared."], "structure": {"cell": {"a": 8.932}, "sites": [["Y", "8c", 0.25, 0.25, 0.25], ["Rh", "2a", 0, 0, 0], ["Rh", "12d", 0.25, 0, 0.5], ["Bi", "12e", 0.3151, 0, 0]], "relaxed_in": "r²SCAN", "before_relaxation": {"source": "a guess, made by putting other elements into a known structure and scaling its cell", "space_group": "Im-3m", "cell": {"a": 8.931}, "sites": [["Y", "8c", 0.25, 0.25, 0.25], ["Rh", "2a", 0, 0, 0], ["Rh", "12d", 0.25, 0, 0.5], ["Bi", "12e", 0.3174, 0, 0]]}}, "values": {"formation_energy_eV_per_atom": -0.646, "energy_above_hull_meV_per_atom": 6, "cohesive_energy_eV_per_atom": 4.66, "band_gap_eV": 0.0, "states_at_fermi_level_per_eV_per_atom": 0.47, "unenhanced_sommerfeld_coefficient_mJ_per_K2_per_mol_of_atoms": 1.1, "density_g_per_cm3": 10.86, "volume_Å3_per_atom": 20.96, "magnetic_order": "none", "formation_energy_with_spin_orbit_eV_per_atom": -0.598, "band_gap_with_spin_orbit_eV": 0.0, "states_at_fermi_level_with_spin_orbit_per_eV_per_atom": 0.49, "dimensions_of_bonding": 3, "is_polar": false, "nearest_neighbours_Å": {"Rh–Bi": 2.78, "Y–Rh": 3.16}, "neighbours": {"Y": "6 Rh at 3.16 Å and 6 Bi at 3.21 Å [distorted cuboctahedron]", "Rh1": "6 Bi at 2.81 Å [octahedron]", "Rh2": "4 Bi at 2.78 Å, 4 Rh at 3.16 Å and 4 Y at 3.16 Å", "Bi": "5 Rh (4 at 2.78 and 1 at 2.81 Å), 4 Y at 3.21 Å and 1 Bi at 3.30 Å"}, "lowest_mixture_of_other_formulas": [{"formula": "YRhBi", "space_group": "F-43m", "share_of_atoms": 0.618, "formation_energy_eV_per_atom": -0.853, "structure_is_from": "our own calculations"}, {"formula": "RhBi", "space_group": "P6_3/mmc", "share_of_atoms": 0.294, "formation_energy_eV_per_atom": -0.192, "structure_is_from": "the Materials Project"}, {"formula": "YRh2", "space_group": "Fd-3m", "share_of_atoms": 0.088, "formation_energy_eV_per_atom": -0.774, "structure_is_from": "the Materials Project"}], "energy_above_that_mixture_meV_per_atom": 6}, "notes_on_the_results": {"notes": ["No lower state came from starting with parallel spins."]}, "run_times": {"relaxation_and_ground_state": ["The learned potential PET-MAD, first guess at the structure, which DFT may not use (17 atoms): 11 s on 4 vCPUs (AMD EPYC).", "r²SCAN single point, 5 runs (17 atoms): from 12 s (5×5×5 k-mesh, light settings) to 23 s (7×7×7 k-mesh) on 4 vCPUs (Intel Xeon), summing to 97 s.", "r²SCAN relaxation (17 atoms, 5×5×5 k-mesh, 4 steps): 12 s on 16 vCPUs (Intel Xeon).", "r²SCAN single point with band energies (17 atoms, 5×5×5 k-mesh, bands at 47 k-points): 15 s on 16 vCPUs (Intel Xeon).", "r²SCAN single point with density of states (17 atoms, 4×4×4 k-mesh, 8×8×8 k-mesh for the density of states): 23 s on 4 vCPUs (Intel Xeon).", "r²SCAN+SOC single point with density of states (17 atoms, 4×4×4 k-mesh, 8×8×8 k-mesh for the density of states): 31 s on 16 vCPUs (Intel Xeon).", "Together these used 24 vCPU-minutes."]}}